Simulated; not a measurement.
{"formula": "Si", "crystal": "Si", "space_group": "Fd-3m", "property": "how much a point defect lowers the lattice thermal conductivity", "of": {"defect": "S on Si's site", "site": "8a (0.125, 0.125, 0.125)", "charge": 0, "unpaired_electrons": 0, "guest's_distance_from_that_site_in_r²SCAN_Å": 0.0, "masses_amu": {"S": 32.1, "Si": 28.1}, "1e20_per_cm3_as_percent_of_the_atoms": 0.2}, "series": ["Defects on Si's site in Si, at a charge of 0, as scatterers of heat", "S on Si's site in Si, at each charge, as a scatterer of heat", "S on Si's site in different crystals, at a charge of 0, as a scatterer of heat"], "method": {"programs": "VASP 6.6.1 for the forces, phono3py 4.13 for three-phonon scattering and the Boltzmann equation, FourPhonon 1.3 for four-phonon scattering, and our own scripts for the sum over the three lowest branches, isotope scattering (by Tamura's formula), relaxations, force constants and T-matrix", "steps": ["The defect's spin and starting structure were taken from a separate search of ours in VASP, among several structures. By that search's energies in r²SCAN, set against HSE06's band edges, this is its stable charge for Fermi levels from 0.83 to 1.14 eV above the valence-band top, in a gap of 1.14 eV.", "It was relaxed in r²SCAN in supercells of 64 and 216 sites, and from r²SCAN's structure in HSE06 and in PBEsol in 64, each at that method's own lattice constants. Since one k-point can distort a defect in the small supercell, r²SCAN relaxed it there with 4 symmetric ones, and the force that one alone then leaves was taken out of the other two methods' relaxations. Its distances and stretching constants are given for the large supercell in r²SCAN, and for the small one in the other two.", "In each of those, force constants were calculated for the guest and its first neighbours, and for any far-moved or spin-bearing atoms and their neighbours, by moves of ±0.02 Å, with symmetry used for equivalent atoms. In r²SCAN's small supercell that was done for the nearest 17 atoms, out to about the second neighbours, and every method takes the outer ones' part from there. HSE06 and PBEsol take the change from the small supercell to the large one from r²SCAN. Further out, to about 11 Å, the change in the force constants comes from the defect's strain and the pure crystal's third-order constants.", "Each phonon's rate of scattering is the T-matrix's, which holds to all orders for one defect in an endless crystal (after Mingo and others, 2010). It's averaged over the defect's orientations, multiplied by the concentration, and added to the phonon's other rates. A rate that is given for a frequency is a weighted mean over the phonons within about 12% of it, each scaled to it as the fourth power (or within about 20% and as the square, for the pure crystal's). So near a sharp resonance it can be far from the rate at that very frequency. Mass and bonds interfere, so their separate parts don't add up to the whole. A resonance here is a frequency at which one scattering channel's phase shift rises through an odd multiple of π/2, where that channel scatters as strongly as it can. It may be sharp or very broad, and is counted only if the shift goes on by at least 0.1π before it falls back. The shifts are found with the crystal's spectrum smoothed over about 0.2% of its highest frequency, so a resonance that needs a sharper feature of that spectrum, such as a flat band's edge, isn't counted. In 200 tests on coarser grids of frequencies and wavevectors, 96% gave the same result within 3%. In the others the lowest resonance moved by up to 60%, or was found on only one grid.", "The pure crystal was relaxed in each method, at 0 K and with no thermal expansion. HSE06's was relaxed in r²SCAN with the hybrid's change in the forces and stress added, as found in a supercell of 64 atoms.", "Its harmonic force constants come from moving each atom by ±0.02 Å, in r²SCAN in a supercell of 216 atoms. HSE06's and PBEsol's are those, plus the method's own difference from r²SCAN in 64 atoms. Each supercell has one k-point, away from Γ, and a cutoff of 420 eV.", "Its third- and fourth-order constants were fitted to the forces in small, randomly shaken supercells, in r²SCAN and in PBEsol. HSE06 has no fit of its own. It takes r²SCAN's, with the third order multiplied by 1.02, the ratio of the two methods' cubic forces in one shaken supercell.", "The conductivity is the lattice's alone, with three-phonon, four-phonon and natural isotope scattering, and is a mean over directions unless one is named. Relaxation times were summed over a mesh of 29,791 wavevectors, except in the three lowest branches, which our own script summed over 6,000 distinct ones that crowd towards Γ. There the three- and four-phonon rates are interpolated, with the three-phonon ones near Γ calculated on meshes two and four times as fine. For longer waves than were calculated, both are taken to fall as the square of the frequency. What the full solution of the Boltzmann equation adds to the relaxation times' result was taken from a mesh of 9,261 wavevectors, and the tunnelling between branches was added."], "known_error": "This method missed our pass mark against measurements at 300 K. For 11 impurities that give few free carriers, r²SCAN's added thermal resistivity is typically off by a factor of 1.6, either way, where the mark was 1.5. The worst three are off by 2.5 to 3, and the conductivity itself typically by 22%. Of 21 pairs of their samples that differ clearly, 15 are in the right order. A twelfth impurity gave no result. The change in the force constants is cut off beyond the nearest atoms, in every method alike. Against r²SCAN's own forces for a frozen sound wave, on ten dopants, that put the bonds' part of the scattering off by about 10% in the middle of the acoustic band, and by a typical factor of 1.5 (2.7 at worst) at the lowest frequencies tested, either way. Against published calculations of 12 defects, r²SCAN's added resistivity is within 40% for nine. For three shallow dopants it's about two to four times smaller than theirs, which we haven't explained."}, "results": {"r²SCAN": {"mean_conductivity_at_300_K_W_per_m_K": {"pure": 159, "1e17 per cm³": 158, "1e18 per cm³": 152, "1e19 per cm³": 121, "1e20 per cm³": 58.7, "1e21 per cm³": 17.4}, "defects_per_cm3_that_lower_it_by": {"a tenth": 2.9e+18, "half": 4.8e+19}, "with_1e20_defects_per_cm3": {"fall_at_300_K_percent": 63, "added_thermal_resistivity_at_300_K_m_K_per_kW": 11, "conductivity_at_300_K_with_part_of_the_scattering_W_per_m_K": {"the change of mass alone": 157, "the change of the bonds alone": 59.6}, "other_conductivities_W_per_m_K": {"at 200 K": {"pure": 285, "with_defects": 78.4}, "at 400 K": {"pure": 110, "with_defects": 48.2}, "at 600 K": {"pure": 67.1, "with_defects": 35.6}, "with boundaries that limit free paths to 20 nm, at 300 K": {"pure": 17.9, "with_defects": 12.8}, "with boundaries that limit free paths to 100 nm, at 300 K": {"pure": 46.2, "with_defects": 22.4}, "with boundaries that limit free paths to 1000 nm, at 300 K": {"pure": 95.0, "with_defects": 32.6}}, "below_which_half_of_the_heat_is_carried_by_relaxation_times_at_300_K": {"frequency_THz": {"pure": 3.1}, "free_path_nm": {"pure": 370}}, "mean_scattering_rates_of_phonons_at_300_K_per_ns": {"1 THz": {"by_the_defects": 0.81, "by_their_mass_alone": 0.00053, "by_their_bonds_alone": 0.81, "in_the_pure_crystal": 0.95}, "1.5 THz": {"by_the_defects": 5.2, "by_their_mass_alone": 0.0029, "by_their_bonds_alone": 5.2, "in_the_pure_crystal": 2.5}, "2 THz": {"by_the_defects": 25, "by_their_mass_alone": 0.01, "by_their_bonds_alone": 25, "in_the_pure_crystal": 5.5}, "3 THz": {"by_the_defects": 310, "by_their_mass_alone": 0.088, "by_their_bonds_alone": 310, "in_the_pure_crystal": 14}, "4 THz": {"by_the_defects": 140, "by_their_mass_alone": 0.63, "by_their_bonds_alone": 130, "in_the_pure_crystal": 41}, "6 THz": {"by_the_defects": 140, "by_their_mass_alone": 1.0, "by_their_bonds_alone": 130, "in_the_pure_crystal": 53}}}, "lowest_resonance": {"frequency_THz": 3.2}, "the_guest's_neighbours": [{"to": "4 Si", "distance_Å": 2.46, "stretching_constant_eV_per_Å2": 0.5}], "Si's_neighbours_in_the_pure_crystal": [{"to": "4 Si", "distance_Å": 2.36, "stretching_constant_eV_per_Å2": 7.8}], "principal_stiffnesses_against_moving_that_atom_alone_eV_per_Å2": {"S": [4.7, 4.7, 4.7], "Si in the pure crystal": [13.8, 13.8, 13.8]}}, "HSE06": {"mean_conductivity_at_300_K_W_per_m_K": {"pure": 167, "1e17 per cm³": 167, "1e18 per cm³": 160, "1e19 per cm³": 127, "1e20 per cm³": 60.8, "1e21 per cm³": 17.8}, "defects_per_cm3_that_lower_it_by": {"a tenth": 2.7e+18, "half": 4.6e+19}, "with_1e20_defects_per_cm3": {"fall_at_300_K_percent": 64, "added_thermal_resistivity_at_300_K_m_K_per_kW": 10, "conductivity_at_300_K_with_part_of_the_scattering_W_per_m_K": {"the change of mass alone": 166, "the change of the bonds alone": 61.8}, "other_conductivities_W_per_m_K": {"at 200 K": {"pure": 302, "with_defects": 81.0}, "at 400 K": {"pure": 116, "with_defects": 50.1}, "at 600 K": {"pure": 70.9, "with_defects": 37.2}, "with boundaries that limit free paths to 20 nm, at 300 K": {"pure": 18.1, "with_defects": 12.9}, "with boundaries that limit free paths to 100 nm, at 300 K": {"pure": 46.6, "with_defects": 22.8}, "with boundaries that limit free paths to 1000 nm, at 300 K": {"pure": 97.0, "with_defects": 33.1}}, "below_which_half_of_the_heat_is_carried_by_relaxation_times_at_300_K": {"frequency_THz": {"pure": 3.0}, "free_path_nm": {"pure": 440}}, "mean_scattering_rates_of_phonons_at_300_K_per_ns": {"1 THz": {"by_the_defects": 0.82, "by_their_mass_alone": 0.00052, "by_their_bonds_alone": 0.82, "in_the_pure_crystal": 0.88}, "1.5 THz": {"by_the_defects": 5.3, "by_their_mass_alone": 0.0028, "by_their_bonds_alone": 5.2, "in_the_pure_crystal": 2.3}, "2 THz": {"by_the_defects": 25, "by_their_mass_alone": 0.01, "by_their_bonds_alone": 25, "in_the_pure_crystal": 5.0}, "3 THz": {"by_the_defects": 320, "by_their_mass_alone": 0.087, "by_their_bonds_alone": 320, "in_the_pure_crystal": 13}, "4 THz": {"by_the_defects": 140, "by_their_mass_alone": 0.63, "by_their_bonds_alone": 130, "in_the_pure_crystal": 39}, "6 THz": {"by_the_defects": 130, "by_their_mass_alone": 0.98, "by_their_bonds_alone": 120, "in_the_pure_crystal": 56}}}, "lowest_resonance": {"frequency_THz": 3.1}, "the_guest's_neighbours": [{"to": "4 Si", "distance_Å": 2.45, "stretching_constant_eV_per_Å2": 0.8}], "Si's_neighbours_in_the_pure_crystal": [{"to": "4 Si", "distance_Å": 2.35, "stretching_constant_eV_per_Å2": 8.1}], "principal_stiffnesses_against_moving_that_atom_alone_eV_per_Å2": {"S": [5.2, 5.2, 5.2], "Si in the pure crystal": [14.3, 14.3, 14.3]}}, "PBEsol": {"mean_conductivity_at_300_K_W_per_m_K": {"pure": 127, "1e17 per cm³": 127, "1e18 per cm³": 124, "1e19 per cm³": 104, "1e20 per cm³": 57.0, "1e21 per cm³": 18.2}, "defects_per_cm3_that_lower_it_by": {"a tenth": 4.4e+18, "half": 7.5e+19}, "with_1e20_defects_per_cm3": {"fall_at_300_K_percent": 55, "added_thermal_resistivity_at_300_K_m_K_per_kW": 9.7, "conductivity_at_300_K_with_part_of_the_scattering_W_per_m_K": {"the change of mass alone": 126, "the change of the bonds alone": 57.8}, "other_conductivities_W_per_m_K": {"at 200 K": {"pure": 231, "with_defects": 78.8}, "at 400 K": {"pure": 87.3, "with_defects": 45.4}, "at 600 K": {"pure": 52.9, "with_defects": 32.5}, "with boundaries that limit free paths to 20 nm, at 300 K": {"pure": 15.3, "with_defects": 11.5}, "with boundaries that limit free paths to 100 nm, at 300 K": {"pure": 36.2, "with_defects": 20.2}, "with boundaries that limit free paths to 1000 nm, at 300 K": {"pure": 73.1, "with_defects": 30.9}}, "below_which_half_of_the_heat_is_carried_by_relaxation_times_at_300_K": {"frequency_THz": {"pure": 2.6}, "free_path_nm": {"pure": 540}}, "mean_scattering_rates_of_phonons_at_300_K_per_ns": {"1 THz": {"by_the_defects": 0.67, "by_their_mass_alone": 0.00066, "by_their_bonds_alone": 0.67, "in_the_pure_crystal": 1.1}, "1.5 THz": {"by_the_defects": 4.2, "by_their_mass_alone": 0.0037, "by_their_bonds_alone": 4.2, "in_the_pure_crystal": 2.8}, "2 THz": {"by_the_defects": 20, "by_their_mass_alone": 0.014, "by_their_bonds_alone": 20, "in_the_pure_crystal": 6.3}, "3 THz": {"by_the_defects": 210, "by_their_mass_alone": 0.19, "by_their_bonds_alone": 200, "in_the_pure_crystal": 21}, "4 THz": {"by_the_defects": 94, "by_their_mass_alone": 1.0, "by_their_bonds_alone": 91, "in_the_pure_crystal": 66}, "6 THz": {"by_the_defects": 100, "by_their_mass_alone": 1.0, "by_their_bonds_alone": 92, "in_the_pure_crystal": 84}}}, "lowest_resonance": {"frequency_THz": 6.7}, "the_guest's_neighbours": [{"to": "4 Si", "distance_Å": 2.45, "stretching_constant_eV_per_Å2": 1.1}], "Si's_neighbours_in_the_pure_crystal": [{"to": "4 Si", "distance_Å": 2.35, "stretching_constant_eV_per_Å2": 7.7}], "principal_stiffnesses_against_moving_that_atom_alone_eV_per_Å2": {"S": [5.0, 5.0, 5.0], "Si in the pure crystal": [13.1, 13.1, 13.1]}}}, "agreement": "At 300 K, 1e20 of these defects per cm³ lower the mean conductivity by 63% in r²SCAN, 64% in HSE06 and 55% in PBEsol. So the methods agree closely on the added resistivity, whose largest value is 1.11 times the smallest. Beside that of the Si that it replaces, the guest's mean stiffness is 66% lower in r²SCAN, 64% lower in HSE06 and 62% lower in PBEsol. In every method the change of the bonds alone scatters more than that of mass. The lowest resonance is at 3.2 THz in r²SCAN, 3.1 THz in HSE06 and 6.7 THz in PBEsol.", "structure": {"host": {"cell_in_Å": {"r²SCAN": {"a": 5.44}, "HSE06": {"a": 5.432}, "PBEsol": {"a": 5.436}}, "sites_in_r²SCAN": [["Si", "8a", 0.125, 0.125, 0.125]], "origin_choice": 2, "starting_structure": "a measured one from the Crystallography Open Database"}, "the_guest's_place_in_r²SCAN_as_fractions_of_the_cell": [0.125, 0.125, 0.125], "nearby_atoms_in_r²SCAN_in_Å_from_the_guest_with_x_along_a_and_y_in_the_plane_of_a_and_b": [["S", 0.0, 0.0, 0.0], ["Si", 1.42, -1.42, 1.42], ["Si", 1.42, 1.42, -1.42], ["Si", -1.42, -1.42, -1.42], ["Si", -1.42, 1.42, 1.42], ["Si", 0.02, 2.72, 2.72], ["Si", 0.02, -2.72, -2.72], ["Si", -2.72, -2.72, 0.02], ["Si", -2.72, -0.02, 2.72], ["Si", 2.72, 2.72, 0.02], ["Si", 2.72, -0.02, -2.72], ["Si", -0.02, 2.72, -2.72], ["Si", -2.72, 0.02, -2.72], ["Si", -2.72, 2.72, -0.02], ["Si", -0.02, -2.72, 2.72], ["Si", 2.72, -2.72, -0.02], ["Si", 2.72, 0.02, 2.72]]}, "notes": {"on all the methods": ["These values are for this defect alone, spread at random, with no clusters or precipitates. The higher concentrations may be far more than the crystal can dissolve.", "Spin–orbit coupling is left out.", "In r²SCAN, the added resistivity at 1e20 per cm³ changes by 2.5% without the finest mesh of wavevectors, by relaxation times, and by 1.7% if the second neighbours' own force constants come from the strain alone.", "The pure crystal's own force constants and scattering rates were calculated once beforehand, in 83 core-hours, which the runs below leave out."], "on r²SCAN": ["Its highest filled level lies only 0.32 eV below the lowest empty one of that spin. The force constants are sensitive to that gap, and phonons may also scatter by exciting the electrons, which is left out.", "Left free, it lost some of the symmetry of r²SCAN's structure in the small supercell, but gained only 14 meV by that. The single k-point lacks that symmetry too and is the likely cause, so it was relaxed again with the symmetry held, and that is the structure used."], "on HSE06": ["Force constants that should be equal differ from their mean by up to 0.64 eV/Å², or 4.5% of a host atom's stiffness, so they are rough."], "on PBEsol": ["Force constants that should be equal differ from their mean by up to 0.51 eV/Å², or 3.9% of a host atom's stiffness, so they are rough.", "Its highest filled level lies only 0.36 eV below the lowest empty one of that spin. The force constants are sensitive to that gap, and phonons may also scatter by exciting the electrons, which is left out.", "Left free, it lost some of the symmetry of r²SCAN's structure in the small supercell, but gained only 1 meV by that. The single k-point lacks that symmetry too and is the likely cause, so it was relaxed again with the symmetry held, and that is the structure used."]}, "run_times": ["r²SCAN relaxation in VASP, 4 runs (64 to 216 atoms): 311 to 1,675 s each on 32 vCPUs (AMD EPYC, Intel Xeon).", "r²SCAN relaxation in VASP (64 atoms): 36 s on 16 vCPUs (AMD EPYC).", "r²SCAN force constants in VASP, 3 runs (64 atoms): 144 to 1,910 s each on 16 vCPUs (AMD EPYC, Intel Xeon).", "the change in the force constants, and the supercell's stability, 8 runs: 2 to 3 s each on 4 vCPUs (AMD EPYC, Intel Xeon).", "r²SCAN force constants in VASP, 5 runs (216 atoms): 687 to 1,395 s each on 32 vCPUs (AMD EPYC, Intel Xeon).", "the T-matrix, and the Boltzmann equation in phono3py, 3 runs: 254 to 300 s each on 16 vCPUs (AMD EPYC, Intel Xeon).", "the scattering's phase shifts, for any resonances, 3 runs: 79 to 105 s each on 16 vCPUs (AMD EPYC, Intel Xeon).", "HSE06 relaxation in VASP (64 atoms): 495 s on 16 vCPUs (AMD EPYC).", "HSE06 force constants in VASP, 2 runs (64 atoms): 1,034 to 1,141 s each on 16 vCPUs (AMD EPYC).", "PBEsol relaxation in VASP, 2 runs (64 atoms): 40 to 51 s each on 16 vCPUs (AMD EPYC).", "PBEsol force constants in VASP, 2 runs (64 atoms): 181 to 236 s each on 16 vCPUs (AMD EPYC, Intel Xeon)."]}